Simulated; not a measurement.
{"formula": "Mg8Bi", "space_group": "I4/mmm", "property": "Bader charges", "method": {"name": "r²SCAN, with Bader's analysis of the density", "program": "our DFT code", "known_error": "In our tests on over 100 crystals, our DFT code's and VASP's mean charges of an element differed by 0.01 e in the median, and by about 0.3 e at most, in perchlorates, where our DFT code's match a calculation with all the electrons."}, "notes": ["Sites are numbered by element in the order of the structure's list, and are given only where an element's atoms differ by 0.05 e or more.", "A Bader charge is not an oxidation state: in a salt it's usually smaller, and in an alloy it also counts how the atoms share the space.", "Our own script averages the atoms' charges, and gives any maximum of the density on a bond between two like atoms of a non-metal or metalloid to those atoms.", "Electrons between the atoms, as in an electride, count as an atom's unless the density has a maximum there.", "The values leave out spin–orbit coupling."], "structure": {"cell": {"a": 9.771, "c": 4.417}, "sites": [["Mg", "8h", 0.3293, 0.3293, 0], ["Mg", "8i", 0.3367, 0, 0], ["Bi", "2a", 0, 0, 0]], "relaxed_in": "r²SCAN", "starting_structure": "a calculated one from the Alexandria database"}, "values": {"mean_charges_e": {"Mg": 0.32, "Bi": -2.54}, "charges_of_unlike_sites_e": {"Mg1": 0.17, "Mg2": 0.46}, "mean_basin_volumes_Å3": {"Mg": 19.6, "Bi": 53.6}}, "ground_state": {"method": "r²SCAN", "program": "our DFT code", "energy_above_hull_meV_per_atom": 61, "magnetic_order": "none"}, "run_times": {"this_property": ["Our DFT code, r²SCAN single point with Bader charges (9 atoms, 648 k-points): 40 s on 4 vCPUs (AMD EPYC)."]}}